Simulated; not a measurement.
{"formula": "Cs2Tl3Sb", "space_group": "C2/c", "property": "relaxed structure and formation energy", "method": {"name": "r²SCAN", "program": "our DFT code", "known_error": "On alloys and other crystals with few anions or none in our tests, it missed measured formation enthalpies by 0.05 eV per atom and volumes by 1.5% on average. Its competing phases and elements may have used any of our builds. Put on one zero, their energies agreed within 0.13 meV per atom in nine of ten, but about one magnetic run in fifty ended in another state."}, "notes": ["A learned potential took the relaxation's first steps, and DFT finished it. No distortion of lower symmetry was looked for, except any that an order of spins or orbitals brings, so the crystal may be unstable against one.", "The values with spin–orbit coupling rest on a further run, with no atom moved. All the others leave it out. In our tests on six compounds, our DFT code and VASP differed by 0.01 eV per atom on average in the coupling's effect on the formation energy.", "The hull is built from a list of measured and predicted phases of these elements, in the same method. Most of those were relaxed by a learned potential and then loosely by DFT, which in a few left the potential's cell as it was.", "Without spin–orbit coupling, which lowers free atoms of Tl, Pb, Bi and Po, the cohesive energy is too high.", "The states at the Fermi level are averaged over about 0.1 eV.", "A label such as Tl1 counts that element's sites, in the structure's order.", "The formation energy is relative to bcc Cs, hcp Tl and rhombohedral Sb.", "Our list of phases has no other structure of this formula, so none was compared."], "structure": {"cell": {"a": 15.021, "b": 8.112, "c": 9.068, "beta": 107.53}, "sites": [["Cs", "8f", 0.1565, 0.0049, 0.0786], ["Tl", "4e", 0, 0.3071, 0.25], ["Tl", "8f", 0.1198, 0.4965, 0.5594], ["Sb", "4e", 0, 0.6864, 0.25]], "relaxed_in": "r²SCAN", "before_relaxation": {"source": "a calculated one from the Alexandria database", "space_group": "C2/c", "cell": {"a": 15.55, "b": 8.177, "c": 8.788, "beta": 106.39}, "sites": [["Cs", "8f", 0.1559, 0.002, 0.0781], ["Tl", "4e", 0, 0.3012, 0.25], ["Tl", "8f", 0.1211, 0.4988, 0.5604], ["Sb", "4e", 0, 0.6916, 0.25]]}}, "values": {"formation_energy_eV_per_atom": -0.3, "energy_above_hull_meV_per_atom": 24, "cohesive_energy_eV_per_atom": 1.99, "band_gap_eV": 0.0, "states_at_fermi_level_per_eV_per_atom": 0.36, "unenhanced_sommerfeld_coefficient_mJ_per_K2_per_mol_of_atoms": 0.85, "density_g_per_cm3": 6.31, "volume_Å3_per_atom": 43.9, "magnetic_order": "none", "formation_energy_with_spin_orbit_eV_per_atom": -0.326, "band_gap_with_spin_orbit_eV": 0.0, "states_at_fermi_level_with_spin_orbit_per_eV_per_atom": 0.31, "dimensions_of_bonding": 3, "is_polar": false, "nearest_neighbours_Å": {"Tl–Sb": 3.08, "Cs–Tl": 3.92}, "neighbours": {"Cs": "6 Tl at 3.92 to 4.10 Å, 2 Sb at 4.06 and 4.10 Å and 3 Cs (1 at 4.48 and 2 at 4.53 Å)", "Tl1": "1 Sb at 3.08 Å, 4 Tl (2 at 3.23 and 2 at 3.26 Å) and 4 Cs (2 at 4.02 and 2 at 4.07 Å)", "Tl2": "2 Sb at 3.21 and 3.23 Å, 3 Tl (1 at 3.23, 1 at 3.26 and 1 at 3.43 Å) and 4 Cs at 3.92 to 4.10 Å", "Sb": "5 Tl (1 at 3.08, 2 at 3.21 and 2 at 3.23 Å) and 4 Cs (2 at 4.06 and 2 at 4.10 Å)"}, "lowest_mixture_of_other_formulas": [{"formula": "Cs2TlSb", "space_group": "Imm2", "share_of_atoms": 0.444, "formation_energy_eV_per_atom": -0.481, "structure_is_by_analogy": true}, {"formula": "CsTl11", "space_group": "I4_1/amd", "share_of_atoms": 0.333, "formation_energy_eV_per_atom": -0.056, "structure_is_from": "our own calculations"}, {"formula": "Cs3Tl3Sb2", "space_group": "Cmcm", "share_of_atoms": 0.222, "formation_energy_eV_per_atom": -0.409, "structure_is_from": "OQMD"}], "energy_above_that_mixture_meV_per_atom": 24}, "notes_on_the_results": {"notes": ["The relaxed crystal is itself among the listed phases, one from Alexandria.", "No moments survive from a start with parallel spins."]}, "run_times": {"relaxation_and_ground_state": ["The learned potential PET-MAD, first guess at the structure, which DFT may not use (12 atoms): 18 s on 4 vCPUs (AMD EPYC).", "Our DFT code, r²SCAN single point, 2 runs (12 atoms): 25 s (72 k-points, light settings) and 38 s (3×3×3 k-mesh, spin-polarised) on 4 vCPUs (Intel Xeon).", "Our DFT code, r²SCAN single point (12 atoms, 72 k-points, spin-polarised, light settings): 9 s on 16 vCPUs (AMD EPYC).", "Our DFT code, r²SCAN relaxation, 3 runs (12 atoms): from 20 s (180 k-points, 2 steps) to 37 s (72 k-points, 6 steps) on 16 vCPUs (Intel Xeon), summing to 82 s.", "Our DFT code, r²SCAN single point with band energies (12 atoms, 96 k-points, bands at 149 k-points): 26 s on 16 vCPUs (Intel Xeon).", "Our DFT code, r²SCAN single point with density of states (12 atoms, 48 k-points, 384-point k-mesh for the density of states): 23 s on 16 vCPUs (Intel Xeon).", "Our DFT code, r²SCAN+SOC single point with density of states (12 atoms, 48 k-points, 384-point k-mesh for the density of states): 87 s on 16 vCPUs (Intel Xeon).", "Together these used 66 vCPU-minutes."]}}